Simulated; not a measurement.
{"formula": "MgTeO4", "space_group": "Pnc2", "property": "relaxed structure and formation energy", "method": {"name": "r²SCAN", "program": "our DFT code", "known_error": "On oxides and halides in our tests, it missed measured formation enthalpies by 0.07 eV per atom and volumes by 1% on average. Its competing phases and elements may have used any of our builds. Put on one zero, their energies agreed within 0.13 meV per atom in nine of ten, but about one magnetic run in fifty ended in another state."}, "notes": ["A learned potential took the relaxation's first steps, and DFT finished it. No distortion of lower symmetry was looked for, except any that an order of spins or orbitals brings, so the crystal may be unstable against one.", "The values with spin–orbit coupling rest on a further run, with no atom moved. All the others leave it out. In our tests on six compounds, our DFT code and VASP differed by 0.01 eV per atom on average in the coupling's effect on the formation energy.", "The hull is built from a list of measured and predicted phases of these elements, in the same method. Most of those were relaxed by a learned potential and then loosely by DFT, which in a few left the potential's cell as it was.", "A label such as O1 counts that element's sites, in the structure's order.", "The formation energy is relative to hcp Mg, trigonal Te and O₂ molecules.", "The gap in r²SCAN is typically 20 to 30% too narrow, by our tests."], "structure": {"cell": {"a": 5.125, "b": 4.612, "c": 5.567}, "sites": [["Mg", "2a", 0, 0, 0], ["Te", "2b", 0.5, 0, 0.3198], ["O", "4c", 0.1936, 0.2079, 0.2857], ["O", "4c", 0.3392, 0.743, 0.5562]], "relaxed_in": "r²SCAN", "before_relaxation": {"source": "a calculated one from the Open Quantum Materials Database", "space_group": "Pnc2", "cell": {"a": 5.125, "b": 4.621, "c": 5.579}, "sites": [["Mg", "2a", 0, 0, 0], ["Te", "2b", 0.5, 0, 0.3211], ["O", "4c", 0.1912, 0.2109, 0.285], ["O", "4c", 0.3351, 0.7432, 0.5581]]}}, "values": {"formation_energy_eV_per_atom": -1.754, "energy_above_hull_meV_per_atom": 21, "cohesive_energy_eV_per_atom": 4.31, "band_gap_eV": 2.2, "gap_is_direct": true, "least_direct_gap_eV": 2.2, "density_g_per_cm3": 5.45, "volume_Å3_per_atom": 10.96, "magnetic_order": "none", "formation_energy_with_spin_orbit_eV_per_atom": -1.742, "band_gap_with_spin_orbit_eV": 2.21, "least_direct_gap_with_spin_orbit_eV": 2.21, "dimensions_of_bonding": 3, "is_polar": true, "nearest_neighbours_Å": {"Te–O": 1.85, "Mg–O": 2.06}, "neighbours": {"Mg": "6 O (2 at 2.06, 2 at 2.09 and 2 at 2.11 Å) [MgO₆ octahedron, angles 75 to 109°]", "Te": "6 O (2 at 1.85, 2 at 1.95 and 2 at 2.02 Å) [TeO₆ octahedron, angles 82 to 96°]", "O1": "1 Te at 1.85 Å and 2 Mg at 2.06 and 2.11 Å", "O2": "2 Te at 1.95 and 2.02 Å and 1 Mg at 2.09 Å"}, "shortest_distances_of_other_pairs_Å": {"Mg–Mg": 3.61}, "lowest_mixture_of_other_formulas": [{"formula": "Mg2TeO5", "space_group": "C2/c", "share_of_atoms": 0.667, "formation_energy_eV_per_atom": -2.116, "structure_is_from": "Alexandria"}, {"formula": "TeO3", "space_group": "R-3c", "share_of_atoms": 0.333, "formation_energy_eV_per_atom": -0.932, "structure_is_from": "the Materials Project"}], "energy_above_that_mixture_meV_per_atom": -33}, "notes_on_the_results": {"notes": ["Through its 6 O, Mg shares edges with 2 Te, and corners with 4 Mg (Mg–O–Mg 121°) and 4 Te. Through its 6 O, Te shares edges with 2 Mg, and corners with 4 Mg and 4 Te (Te–O–Te 131°).", "The crystal lies 21 meV per atom above another structure of this formula, one from the Materials Project in space group P2/c. That structure has a formation energy of −1.775 eV per atom and 11.0 Å³ per atom, and is listed with 12 atoms in its primitive cell. On its own mesh of k-points, that structure's gap is 2.5 eV in r²SCAN.", "No moments survive from a start with parallel spins.", "The band gap is direct, at Γ."]}, "run_times": {"relaxation_and_ground_state": ["The learned potential PET-MAD, first guess at the structure, which DFT may not use (12 atoms): 16 s on 4 vCPUs (AMD EPYC).", "Our DFT code, r²SCAN single point, 3 runs (12 atoms): from 6 s (48 k-points) to 14 s (300 k-points) on 4 vCPUs (AMD EPYC), summing to 31 s.", "Our DFT code, r²SCAN relaxation (12 atoms, 72 k-points, 5 steps): 13 s on 4 vCPUs (AMD EPYC).", "Our DFT code, r²SCAN single point with band energies, 2 runs (12 atoms, 72 k-points): 10 s (bands at 4 k-points) and 18 s (bands at 114 k-points) on 4 vCPUs (AMD EPYC).", "Our DFT code, r²SCAN+SOC single point with band energies (12 atoms, 48 k-points, bands at 13 k-points): 10 s on 16 vCPUs (AMD EPYC).", "Together these used 8.5 vCPU-minutes."]}}